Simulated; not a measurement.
{"material": "amorphous Si₆₃N₂₇C₁₀ at 2.537 g/cm³", "nominal_atomic_percent": {"C": 10.0, "N": 27.0, "Si": 63.0}, "how_its_cells_were_made": "Learned potentials (NEPs) cooled 6 melts of about 100 atoms (starting temperature 3400 to 3900 K) at 7.4 to 8.5 K/ps, at the stated density. Of several coolings of each, the amorphous one of lowest energy was annealed by the learned potential PET-MAD. The amorphous ones were 2 from NEP89 and 4 from the NEP fitted to PBEsol. VASP, in r²SCAN+rVV10 without spin, then relaxed each glass's atoms at 0 K. Springs hindered gas molecules from forming while it was hot. The density is an input. So fast a quench leaves far more dangling bonds than a real film has, and the composition may really crystallise or unmix.", "cells": 6, "density": {"method": "It's an input.", "g_per_cm3": 2.54}, "pressure": {"method": "The static pressure at that density, in r²SCAN+rVV10 by our DFT code.", "known_error": "It was within 1.5 GPa of VASP's in 19 films. It depends on the quench, and isn't a prediction of a deposited film's stress.", "gpa": -2.9}, "thermal_conductivity": {"method": "Calculated by the harmonic theory of Allen and Feldman, in r²SCAN+rVV10 without spin, by our plane-wave PAW DFT code. That relaxed each cell's atoms again at its volume, to 0.003 eV/Å, and found its force constants by perturbation theory, at 500 eV and the k-point (¼, ¼, ¼). They were interpolated to 4×4×4 wavevectors, with the long-ranged forces of the Born charges. Those forces are left out in cells 1, 2, 3, 4 and 5, where the filled and empty levels at that k-point, which may be a defect's, lie within 0.5 eV, and the levels there are smeared by 0.05 eV. A mode's diffusivity sums its couplings to the others by the heat flux, and we gave that sum's delta function a Gaussian's standard deviation of 1.4 to 1.5 meV, which is four spacings of the lower half of the modes. The modes have Bose–Einstein statistics, and the structure is frozen at every temperature. Anharmonicity, the long free paths of sound waves, any electrons' heat and a film's interfaces are left out.", "known_error": "It failed its check, and can read far too low. For 17 films of silicon nitride, silicon and carbon at room temperature, it gave a median 0.7 of the measured value, and 0.4 to 1.0 for eight in ten. It told them apart no better than one constant does. Hydrogenated silicon came out at a third of the measured value, and a bulk diamond-like carbon at under a tenth. Three carbon films read 0.8 to 1.5 at room temperature, and 0.4 to 0.9 at 100 K.", "numerical_tests": "In tests on ten networks' cells, more k-points moved the value at 300 K by 1% or less, and the Born charges' forces by up to 3%. Twice the atoms raised silicon's by 11%. VASP's force constants, with our own sum, agreed within about 1% in one cell.", "cautions": ["Some of these results are doubtful; see the notes after them."], "at_300_k_w_per_m_k": 0.863, "its_standard_error_over_the_cells": 0.02, "by_cell_at_300_k_w_per_m_k": {"1": 0.83, "2": 0.819, "3": 0.854, "4": 0.889, "5": 0.826, "6": 0.96}, "thermal_diffusivity_at_300_k_mm2_per_s": 0.468, "by_temperature_w_per_m_k": {"100 K": 0.419, "150 K": 0.608, "200 K": 0.73, "250 K": 0.81, "300 K": 0.863, "400 K": 0.927, "500 K": 0.961, "600 K": 0.981}, "notes_on_the_results": {"cautions": ["In cell 6, halving or doubling the Gaussian changes the value at 300 K by 11%.", "In every cell, halving or doubling the Gaussian changes the value at 100 K by 11 to 20%."]}}, "minimum_thermal_conductivity": {"method": "Cahill and Pohl's formula, for comparison, with the speeds of sound from Voigt's averages of VASP's r²SCAN+rVV10 elastic constants. For those a learned potential proposed how the ions follow a strain.", "known_error": "For 17 films, the value at 300 K was a median 0.75 of the measured one, and 0.55 to 1.5 for eight in ten. It told them apart no better than one constant does.", "longitudinal_and_transverse_speeds_km_per_s": [8.42, 5.03], "at_300_k_w_per_m_k": 1.3, "at_high_temperature_w_per_m_k": 1.7}, "thermodynamics": {"method": "Our harmonic sums over the same r²SCAN+rVV10 modes of our DFT code, at constant volume.", "known_error": "They weren't checked against measurements. They leave out anharmonicity, expansion, the glass transition and the configurational entropy.", "heat_capacity_j_per_g_k": {"100 K": 0.225, "150 K": 0.391, "200 K": 0.53, "250 K": 0.641, "300 K": 0.728, "400 K": 0.847, "500 K": 0.921, "600 K": 0.968}, "vibrational_entropy_at_300_k_j_per_k_and_mole_of_atoms": 14.2, "zero_point_energy_mev_per_atom": 88.2}, "vibrations": {"method": "Our sums over the same harmonic r²SCAN+rVV10 modes and Allen–Feldman diffusivities of our DFT code, with the cells pooled. A participation ratio is 1 where all atoms share a mode's energy equally.", "known_error": "They weren't checked against measurements. In four cells of various glasses, VASP's wavenumbers agreed within about 5 cm⁻¹ (root mean square). So small a cell describes the lowest band poorly, and overstates a localised mode's participation ratio.", "columns": ["per cent of the modes", "their mean diffusivity in mm²/s", "per cent of the conductivity at 300 K", "their mean participation ratio at Γ", "per cent of the infrared intensity at Γ, by the Born charges of cell 6"], "by_wavenumber_per_cm": {"0 to 100": [2.1, 1.911, 12.9, 0.14, 0.2], "100 to 200": [13.1, 0.71, 28.7, 0.39, 0.9], "200 to 300": [15.2, 0.591, 25.8, 0.47, 1.0], "300 to 400": [16.4, 0.44, 18.6, 0.46, 3.5], "400 to 500": [14.4, 0.267, 8.7, 0.37, 4.9], "500 to 600": [9.3, 0.168, 2.9, 0.28, 5.6], "600 to 700": [7.0, 0.101, 1.1, 0.18, 10.9], "700 to 800": [7.0, 0.06, 0.5, 0.1, 17.5], "800 to 900": [7.7, 0.076, 0.6, 0.13, 31.0], "900 to 1000": [5.4, 0.071, 0.3, 0.09, 20.3], "1000 to 1100": [1.8, 0.032, 0.0, 0.06, 2.0], "1100 to 1200": [0.4, 0.0, 0.0, 0.02, 0.9], "1300 to 1400": [0.1, 0.001, 0.0, 0.02, 0.9], "1400 to 1500": [0.1, 0.0, 0.0, 0.02, 0.0], "1500 to 1600": [0.1, 0.005, 0.0, 0.03, 0.0], "1700 to 1800": [0.1, 0.0, 0.0, 0.02, 0.0]}}, "run_times": ["r²SCAN+rVV10 relaxation, perturbation theory and Allen–Feldman sums in our DFT code, 5 runs (97 to 103 atoms): 420 to 694 s each on 16 vCPUs (AMD EPYC).", "r²SCAN+rVV10 relaxation, perturbation theory with a field and Allen–Feldman sums in our DFT code (103 atoms): 510 s on 16 vCPUs (AMD EPYC)."]}